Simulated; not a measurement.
{"formula": "CsAg3F6", "space_group": "P1", "property": "magnetic ground state among collinear orders", "method": {"name": "r²SCAN", "program": "dft", "known_error": "On insulators without a U in our tests, it told rightly whether a magnet has a net moment or is an antiferromagnet in 124 of 135, missed measured ordered moments by 0.4 μB on average, and gave an order to 9 of 22 that really have none. Its competing phases and elements may have used any of our builds. Put on one zero, their energies agreed within 0.13 meV per atom in nine of ten, but about one magnetic run in fifty ended in another state."}, "notes": ["The moments are spins alone, and a site's is that within a sphere whose radius is about 0.4 of its atom's shortest bond.", "A label such as Ag1 counts that element's sites, in the structure's order."], "caution": "Some of these results are doubtful; see the notes after them.", "structure": {"cell": {"a": 6.105, "b": 6.075, "c": 6.207, "alpha": 118.62, "beta": 92.45, "gamma": 116.98}, "sites": [["Cs", "1a", 0, 0, 0], ["Ag", "1a", 0.2711, 0.5151, 0.7612], ["Ag", "1a", 0.4017, 0.8749, 0.406], ["Ag", "1a", 0.7601, 0.5172, 0.2626], ["F", "1a", 0.0196, 0.5224, 0.5135], ["F", "1a", 0.1283, 0.0618, 0.5049], ["F", "1a", 0.4685, 0.9725, 0.0612], ["F", "1a", 0.5127, 0.5109, 0.0111], ["F", "1a", 0.5481, 0.6279, 0.5068], ["F", "1a", 0.9784, 0.4763, 0.0144]], "relaxed_in": "r²SCAN", "starting_structure": "a calculated one from the Alexandria database"}, "values": {"magnetic_order": "antiferromagnetic", "kind_of_order_is_decided_in_this_method": true, "net_moment_μB_per_formula_unit": 0.0, "site_moments_μB": {"Ag1": [0.43, -0.43], "Ag3": [0.41, -0.41], "F2": [0.1, -0.1], "F3": [0.1, -0.1], "F5": [0.08, -0.08], "F6": [0.1, -0.1]}, "list_of_orders": [{"order": "the ground state's order (spins opposed in all of the Ag1–Ag3 pairs at 4.26 Å, none at 4.29 Å, all at 4.35 Å, none at 4.37 Å, none at 4.51 Å and all of the Ag1–Ag1 pairs at 6.11 Å)", "energy_meV_per_magnetic_atom": -19.5}, {"order": "spins opposed in all of the Ag1–Ag3 pairs at 4.26 Å, none at 4.29 Å, all at 4.35 Å, none at 4.37 Å, all at 4.51 Å and none of the Ag1–Ag1 pairs at 6.11 Å", "energy_meV_per_magnetic_atom": -12.1}, {"order": "spins opposed in all of the Ag1–Ag3 pairs at 4.26 Å, all at 4.29 Å, all at 4.35 Å, all at 4.37 Å, all at 4.51 Å and none of the Ag1–Ag1 pairs at 6.11 Å (0.2 μB on Ag)", "energy_meV_per_magnetic_atom": -9.3}, {"order": "no moments", "energy_meV_per_magnetic_atom": 0}]}, "ground_state": {"method": "r²SCAN", "program": "dft", "energy_above_hull_meV_per_atom": 40}, "notes_on_the_results": {"notes": ["By their coarse meshes of k-points, the list's energies can be several meV off.", "Spins are opposed in all of the Ag1–Ag3 pairs at 4.21 Å and in all at 4.31 Å. The spins form alternating (1 −1 1) layers, 4.3 Å apart. The pairs that F bridges at over 140° are Ag–F–Ag at 4.21 Å (179°) and 4.31 Å (178°), all opposed; and Ag–F–Ag at 4.39 Å (149°) and 4.49 Å (151 to 171°), all parallel.", "This is the lowest state found from 11 collinear starts. The list's distances and energies, per magnetic atom, are from rougher runs with fewer k-points, on the structure relaxed from parallel spins. With the two compared states relaxed and with the full k-points, this state lies 41 meV per magnetic atom below the state without moments. The list leaves out further states, from −1.0 up. In the list, the states at −12.1, −9.3 and 0 are metals. The atoms that count as magnetic here are 2/3 of the Ag.", "This order ends lower than in the list, after a relaxation that strains the crystal by up to 2.6% and shifts atoms by up to 0.08 Å.", "Without a U, the gap in r²SCAN of a compound with moments on an open d shell can be several times too narrow."]}}